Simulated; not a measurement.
{"material": "Fe(110) on ZnTiO₃(0001) (ilmenite structure)", "family": "metal films on oxides and halides", "design": {"metal": "Fe(110)", "substrate": "ZnTiO3(0001)"}, "interface": "Fe(110) on ZnTiO₃(0001) (ilmenite structure)", "metal_structure": "bcc", "model": "A clean film on a clean face, at 0 K. It is strained to a common cell with at least six of its atoms to a layer, and never to a smaller one or a multiple of that, even where the two lattices match, so it usually meets the face at many different sites. The work of adhesion is the work to part them, or twice the metal's surface energy if that is less. The contact angle follows from it by the Young–Dupré equation.", "method": "r²SCAN+rVV10 with PAW at 450 eV, in the DFT code. The learned potential PET-MAD searched for the face's reconstruction and the film's placing, and DFT relaxed the lowest that it found, with the ceramic's lower half held and the film's outer layers rigid. There is no dipole correction. Each material's crystal and surface energy, and an insulator's band edges, were calculated once beforehand, and aren't among this design's timed runs.", "check_against_measurements": {"summary": "The work of adhesion was compared with published wetting, mostly read at second hand (Harding 1970, Ogino 1973, Li 1992, Gladkikh 2015, and others). Nearly all is of liquid drops, whose works were divided by 0.78, the median ratio of the liquids' measured tensions to the calculated surface energies. On 46 pairs, changes were 0.73 J/m² off, against 0.84 for predicting none, but changes of substrate alone were no better than predicting none, and Fe, Co and Ni on silica came out about 1 J/m² too low. So the least change is supported only for a change of metal. A single contact angle, fitted to all pairs, does better, at 0.60. Pairs that reacted in the laboratory were left out, though some are allowed here, such as Ti on MgO. The angle was not scored, and the height and the barrier are unchecked. Three pairs that were found later, on Y₂O₃ and BaTiO₃, were missed by 0.4 to 0.6 J/m², and leave those figures nearly as they are. Only 16 of the listed crystals were compared, so the rest are unchecked, as are films of Sb, Bi and compounds.", "properties": {"work of adhesion": {"bar": "missed, with an error in a change of 0.73 J/m² where at most 0.45 was allowed, and 73% of signs right where 80% were needed", "least_change_taken_as_resolved": "0.8 J/m²"}}, "failed": {"a work of adhesion's change between two substrates": "an error in a change of 0.68 J/m², against a bar of 0.45 and 0.60 for predicting no change"}}, "warnings": ["PET-MAD has no spin and distorts iron films, so this placing is little better than random. A defect left in the film can lower the work by about 0.25 J/m².", "The pair was screened for reactions by a potential with no spin, which can miss this metal's.", "There is no Hubbard U, and no spin unless the metal is a magnet, so electrons that pass to the oxide's cations are poorly described."], "work_of_adhesion_J_per_m2": 1.43, "work_to_part_J_per_m2": 1.43, "work_to_part_before_sides_relax_J_per_m2": 2.42, "work_to_part_by_PET_MAD_J_per_m2": 1.27, "given_back_as_sides_relax_J_per_m2": {"film": 0.57, "ceramic": 0.42}, "contact_angle_degrees": 120, "metal_surface_energy_J_per_m2": 2.84, "ceramic_surface_energy_mean_of_both_faces_J_per_m2": 0.95, "first_layer_above_highest_ceramic_atom_angstrom": 1.87, "first_layer_to_nearest_ceramic_atom": {"Fe–Zn": {"least_angstrom": 2.35, "mean_angstrom": 2.76, "film_atoms": 12, "film_atoms_near_the_least": 3, "near_means_within_angstrom": 0.35}, "Fe–O": {"least_angstrom": 2.07, "mean_angstrom": 2.68, "film_atoms": 12, "film_atoms_near_the_least": 4, "near_means_within_angstrom": 0.35}, "Fe–Ti": {"least_angstrom": 3.38, "mean_angstrom": 3.86, "film_atoms": 12, "film_atoms_near_the_least": 5, "near_means_within_angstrom": 0.35}}, "in_the_top_angstrom_of_a_cell_of_the_bare_face": "1 Zn and 3 O", "area_angstrom2": 66.5, "film_principal_strains": [0.0233, -0.06], "angle_as_laid_between_film_shortest_in_plane_bond_and_face_shortest_repeat_degrees": 0.0, "k_mesh": [5, 2, 1], "electron_barrier_with_HSE06_edges_eV": 1.41, "ceramic_HSE06_gap_on_its_mesh_eV": 4.86, "barrier_range_over_the_middle_atoms_eV": 0.17, "barrier_definition": "The bulk's HSE06 conduction edge, lined up on the electrostatic potential at the slab's middle atoms, less the slab's r²SCAN+rVV10 Fermi level. The range is the span of those atoms' line-ups. That span is between single sites of a thin, relaxed slab, and isn't the mean's error. In 173 test designs the innermost atoms alone moved the mean by at most about 0.25 eV.", "bulk_HSE06_and_r2SCAN_edges_seconds_on_16_CPUs": 42, "crystals": ["ZnTiO₃ is indexed in R-3, with a = 5.060 Å, c = 13.821 Å, as DFT relaxed it. It started from the Materials Project's entry mp-14142, which PET-MAD relaxed first."], "structure_relaxed_by_PET_MAD": {"cell_angstrom": [[5.06, 0.0, 0.0], [2.53, 13.145, 0.0], [0.0, 0.0, 26.089]], "elements": ["Zn", "Zn", "Zn", "O", "O", "O", "O", "O", "O", "O", "O", "O", "Ti", "Ti", "Ti", "Ti", "Ti", "Ti", "O", "O", "O", "O", "O", "O", "O", "O", "O", "Zn", "Zn", "Zn", "Zn", "Zn", "Zn", "O", "O", "O", "O", "O", "O", "O", "O", "O", "Ti", "Ti", "Ti", "Ti", "Ti", "Ti", "O", "O", "O", "O", "O", "O", "O", "O", "O", "Zn", "Zn", "Zn", "Fe", "Fe", "Fe", "Fe", "Fe", "Fe", "Fe", "Fe", "Fe", "Fe", "Fe", "Fe", "Fe", "Fe", "Fe", "Fe", "Fe", "Fe", "Fe", "Fe", "Fe", "Fe", "Fe", "Fe", "Fe", "Fe", "Fe", "Fe", "Fe", "Fe", "Fe", "Fe", "Fe", "Fe", "Fe", "Fe", "Fe", "Fe", "Fe", "Fe", "Fe", "Fe", "Fe", "Fe", "Fe", "Fe", "Fe", "Fe"], "positions_angstrom": [[0.001, 0.003, 5.5], [2.53, 4.385, 5.5], [5.06, 8.767, 5.5], [0.886, 1.63, 5.746], [3.416, 6.012, 5.746], [5.946, 10.393, 5.746], [5.741, 4.337, 5.747], [3.211, 8.719, 5.747], [5.741, 13.1, 5.747], [3.498, 2.807, 5.749], [6.028, 7.189, 5.749], [3.498, 11.571, 5.749], [2.531, 1.464, 6.578], [5.06, 5.846, 6.578], [2.531, 10.228, 6.578], [5.059, 2.924, 7.065], [2.53, 7.306, 7.065], [5.059, 11.687, 7.065], [1.673, 2.784, 7.934], [4.202, 7.166, 7.934], [6.732, 11.547, 7.934], [4.108, 1.545, 7.933], [1.578, 5.926, 7.933], [4.108, 10.308, 7.933], [1.817, 0.059, 7.935], [4.347, 4.441, 7.935], [1.817, 8.822, 7.935], [0.0, 0.0, 8.788], [2.53, 4.382, 8.788], [5.06, 8.764, 8.788], [2.529, 1.466, 9.466], [5.051, 5.843, 9.453], [2.536, 10.235, 9.445], [3.362, 3.06, 10.413], [5.904, 7.424, 10.419], [3.397, 11.818, 10.416], [0.73, 1.417, 10.437], [3.252, 5.79, 10.425], [5.806, 10.166, 10.405], [0.929, 4.322, 10.425], [3.466, 8.702, 10.426], [6.035, 13.083, 10.401], [5.035, 2.936, 11.276], [2.521, 7.295, 11.283], [5.075, 11.701, 11.247], [7.61, 13.179, 11.714], [2.508, 4.386, 11.711], [5.045, 8.771, 11.68], [4.133, 4.164, 12.632], [6.653, 8.502, 12.65], [4.187, 12.921, 12.631], [1.487, 3.103, 12.641], [4.037, 7.52, 12.663], [6.614, 11.859, 12.618], [4.399, 1.511, 12.659], [1.938, 5.903, 12.666], [4.484, 10.294, 12.62], [2.51, 1.491, 13.186], [5.057, 5.88, 13.039], [2.525, 10.186, 12.924], [5.045, 5.816, 15.308], [7.466, 5.893, 14.83], [6.47, 8.248, 14.734], [5.201, 10.288, 14.804], [8.901, 8.017, 14.771], [7.989, 10.305, 15.165], [6.672, 12.188, 14.676], [6.964, 14.579, 14.834], [9.159, 12.413, 14.654], [9.305, 14.531, 15.371], [8.779, 16.606, 14.655], [11.492, 16.95, 14.702], [4.129, 4.516, 16.818], [6.707, 4.496, 16.651], [6.297, 6.894, 16.691], [5.07, 8.882, 16.633], [8.654, 6.817, 16.72], [7.595, 8.842, 16.716], [6.604, 11.079, 16.727], [5.632, 13.216, 16.577], [9.316, 11.218, 16.728], [7.955, 13.172, 16.542], [7.875, 15.682, 16.686], [10.583, 15.704, 16.618], [4.573, 6.029, 18.57], [7.102, 6.029, 18.57], [6.259, 8.22, 18.57], [5.416, 10.411, 18.57], [8.789, 8.22, 18.57], [7.946, 10.411, 18.57], [7.102, 12.602, 18.57], [6.259, 14.793, 18.57], [9.632, 12.602, 18.57], [8.789, 14.793, 18.57], [7.946, 16.984, 18.57], [10.476, 16.984, 18.57], [3.729, 4.934, 20.589], [6.259, 4.934, 20.589], [5.416, 7.125, 20.589], [4.573, 9.316, 20.589], [7.946, 7.125, 20.589], [7.102, 9.316, 20.589], [6.259, 11.506, 20.589], [5.416, 13.697, 20.589], [8.789, 11.506, 20.589], [7.946, 13.697, 20.589], [7.102, 15.888, 20.589], [9.632, 15.888, 20.589]]}, "structure_relaxed_by_DFT": {"cell_angstrom": [[5.06, 0.0, 0.0], [2.53, 13.145, 0.0], [0.0, 0.0, 26.089]], "elements": ["Zn", "Zn", "Zn", "O", "O", "O", "O", "O", "O", "O", "O", "O", "Ti", "Ti", "Ti", "Ti", "Ti", "Ti", "O", "O", "O", "O", "O", "O", "O", "O", "O", "Zn", "Zn", "Zn", "Zn", "Zn", "Zn", "O", "O", "O", "O", "O", "O", "O", "O", "O", "Ti", "Ti", "Ti", "Ti", "Ti", "Ti", "O", "O", "O", "O", "O", "O", "O", "O", "O", "Zn", "Zn", "Zn", "Fe", "Fe", "Fe", "Fe", "Fe", "Fe", "Fe", "Fe", "Fe", "Fe", "Fe", "Fe", "Fe", "Fe", "Fe", "Fe", "Fe", "Fe", "Fe", "Fe", "Fe", "Fe", "Fe", "Fe", "Fe", "Fe", "Fe", "Fe", "Fe", "Fe", "Fe", "Fe", "Fe", "Fe", "Fe", "Fe", "Fe", "Fe", "Fe", "Fe", "Fe", "Fe", "Fe", "Fe", "Fe", "Fe", "Fe", "Fe"], "positions_angstrom": [[0.001, 0.003, 5.5], [2.53, 4.385, 5.5], [5.06, 8.767, 5.5], [0.886, 1.63, 5.746], [3.416, 6.012, 5.746], [5.946, 10.393, 5.746], [5.741, 4.337, 5.747], [3.211, 8.719, 5.747], [5.741, 13.1, 5.747], [3.498, 2.807, 5.749], [6.028, 7.189, 5.749], [3.498, 11.571, 5.749], [2.531, 1.464, 6.578], [5.06, 5.846, 6.578], [2.531, 10.228, 6.578], [5.059, 2.924, 7.065], [2.53, 7.306, 7.065], [5.059, 11.687, 7.065], [1.673, 2.784, 7.934], [4.202, 7.166, 7.934], [6.732, 11.547, 7.934], [4.108, 1.545, 7.933], [1.578, 5.926, 7.933], [4.108, 10.308, 7.933], [1.817, 0.059, 7.935], [4.347, 4.441, 7.935], [1.817, 8.822, 7.935], [0.0, 0.0, 8.788], [2.53, 4.382, 8.788], [5.06, 8.764, 8.788], [2.528, 1.466, 9.495], [5.055, 5.853, 9.504], [2.536, 10.224, 9.508], [3.383, 3.078, 10.351], [5.906, 7.456, 10.387], [3.37, 11.859, 10.363], [0.728, 1.418, 10.384], [3.249, 5.82, 10.389], [5.788, 10.196, 10.391], [0.974, 4.305, 10.351], [3.489, 8.662, 10.366], [6.003, 13.066, 10.372], [5.042, 2.957, 11.234], [2.494, 7.325, 11.287], [5.022, 11.688, 11.259], [7.549, 13.19, 11.653], [2.544, 4.426, 11.666], [5.026, 8.8, 11.679], [4.176, 4.242, 12.507], [6.653, 8.586, 12.583], [4.105, 12.957, 12.631], [1.525, 3.117, 12.636], [4.067, 7.524, 12.695], [6.548, 11.903, 12.646], [4.366, 1.547, 12.505], [1.879, 5.911, 12.557], [4.292, 10.297, 12.47], [2.566, 1.496, 13.214], [5.075, 5.86, 13.195], [2.452, 10.221, 13.221], [5.031, 5.599, 15.534], [7.528, 5.707, 15.121], [6.656, 7.973, 15.065], [5.605, 10.116, 15.264], [9.168, 7.858, 14.805], [8.188, 10.154, 15.494], [6.449, 12.252, 14.776], [7.089, 14.51, 15.14], [8.98, 12.354, 14.599], [9.597, 14.468, 15.507], [8.672, 16.607, 14.634], [11.137, 16.708, 15.18], [4.156, 4.629, 17.369], [6.716, 4.645, 17.192], [5.886, 6.858, 17.28], [4.949, 9.006, 17.239], [8.4, 6.828, 17.186], [7.481, 8.976, 17.298], [6.784, 11.227, 17.237], [5.884, 13.401, 17.208], [9.362, 11.267, 17.222], [8.346, 13.371, 17.193], [7.68, 15.635, 17.18], [10.202, 15.653, 17.327], [5.037, 5.751, 19.315], [7.567, 5.751, 19.315], [6.724, 7.942, 19.315], [5.881, 10.133, 19.315], [9.254, 7.942, 19.315], [8.41, 10.133, 19.315], [7.567, 12.324, 19.315], [6.724, 14.515, 19.315], [10.097, 12.324, 19.315], [9.254, 14.515, 19.315], [8.41, 16.705, 19.315], [10.94, 16.705, 19.315], [4.194, 4.656, 21.334], [6.724, 4.656, 21.334], [5.881, 6.846, 21.334], [5.037, 9.037, 21.334], [8.41, 6.846, 21.334], [7.567, 9.037, 21.334], [6.724, 11.228, 21.334], [5.881, 13.419, 21.334], [9.254, 11.228, 21.334], [8.41, 13.419, 21.334], [7.567, 15.61, 21.334], [10.097, 15.61, 21.334]]}, "notes_on_the_results": {"warnings": ["The ceramic's top, from which the height is taken, is at its highest Zn, and 0.44 Å above the bare face's. Of the atoms in its outer 1 Å, 3 of 3 Zn have risen by 0.41 to 0.44 Å and 1 of 9 O has risen by 0.15 Å. The rest have kept their heights within 0.1 Å.", "Relaxed from where they part, the two sides would give 1.60 J/m². The work to part is less, since a side lies lower when it's relaxed as it was first made."]}, "run_times": ["search of a film's placings with PET-MAD (108 atoms): 147 s on 16 vCPUs (AMD EPYC).", "r²SCAN+rVV10 relaxation of a slab (108 atoms): 1,978 s on 60 vCPUs (Intel Xeon).", "r²SCAN+rVV10 relaxation of a slab, 4 runs (48 to 60 atoms): 41 to 935 s each on 16 vCPUs (AMD EPYC).", "r²SCAN+rVV10 levels of a slab (108 atoms): 157 s on 60 vCPUs (Intel Xeon)."]}